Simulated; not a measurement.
{"formula": "YPt3Si", "space_group": "P4mm", "property": "electric field gradients and quadrupole couplings", "method": {"name": "r²SCAN", "program": "dft", "known_error": "These runs use's own PAW data, which differ from the ground state's."}, "notes": ["The gradients are for atoms at rest. Vzz is the tensor's principal value of largest size. A site's number counts its element's sites in the structure's order.", "Spin–orbit coupling is left out, which can move the gradients at and beside Pt. In our tests it moved some heavy elements' by next to nothing, and Bi's in Bi₂Se₃ by over half."], "caution": "Some of these results are doubtful; see the notes after them.", "values": {"sites": {"Y": {"Vzz_1e21_V_per_m2": 4.22, "asymmetry": 0.0}, "Pt1": {"Vzz_1e21_V_per_m2": -19.0, "asymmetry": 0.0, "Vzz_axis": "along c (towards a neighbouring Si)"}, "Pt2": {"Vzz_1e21_V_per_m2": 6.78, "asymmetry": 0.72, "Vzz_axis": "along c"}, "Si": {"Vzz_1e21_V_per_m2": -2.63, "asymmetry": 0.0}}}, "structure": {"cell": {"a": 4.02, "c": 5.466}, "sites": [["Y", "1a", 0, 0, 0], ["Pt", "1b", 0.5, 0.5, 0.153], ["Pt", "2c", 0.5, 0, 0.5071], ["Si", "1b", 0.5, 0.5, 0.7401]], "relaxed_in": "r²SCAN", "starting_structure": "a calculated one, made by putting other elements into a structure from the Materials Project or the Crystallography Open Database and relaxing it with the learned potential PET-OMat"}, "ground_state": {"method": "r²SCAN", "program": "dft", "energy_above_hull_meV_per_atom": 0, "magnetic_order": "none"}, "notes_on_the_results": {"notes": ["By Löwdin's projections in the DFT code, Pt1's d orbitals hold 9.03 electrons, and dxy + dx²−y² − (dxz + dyz)/2 − dz² is +0.13, with z along the axis of Vzz; Pt2's d orbitals hold 9.01 electrons, and dxy + dx²−y² − (dxz + dyz)/2 − dz² is −0.04, with z along the axis of Vzz. These counts move charge from anions to cations, so they compare only between sites with like neighbours, and to about 0.03 electron. A positive imbalance makes Vzz more positive, but uneven p orbitals, which aren't counted, often outweigh it.", "The gradient at Pt1 and Pt2 is what is left of large parts that cancel.", "At Y and Si, a coarser mesh of k-points may change the gradient by up to a quarter, or by 0.04 × 10²¹ V/m² where it is small.", "We haven't compared a gradient at Pt1 and Pt2 with measurement, so the known error doesn't cover it."]}, "run_times": {"this_property": ["r²SCAN single point with electric field gradients (5 atoms, 4,400 k-points): 98 s on 4 vCPUs (Intel Xeon).", "r²SCAN single point with electric field gradients on a coarser k-mesh as a check (5 atoms, 1,936 k-points): 19 s on 4 vCPUs (Intel Xeon).", "r²SCAN single point (5 atoms, 972 k-points): 15 s on 4 vCPUs (AMD EPYC).", "Together these used 8.8 vCPU-minutes."]}}